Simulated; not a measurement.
{"fragment": "Al(C2H5)(acac)", "formula": "AlC7H12O2", "abbreviations": {"acac": "acetylacetonate, C5H7O2"}, "face": "CoAl(110)", "about": "Part of a network of reactions for the thermal atomic layer deposition of CoAl on itself. The slab was cut from the crystal at rev-vdW-DF2's lattice (a = 2.839 Å), and is 6.2 Å thick, with its lowest 50% of atoms held and Al and Co outermost. It's the face that NiAl and RhAl have lowest in rev-vdW-DF2, and its surface energy is 5% above that of CoAl's own lowest, (210), at the middle of the film's range of chemical potentials. In rev-vdW-DF2's tests of this slab with Cl, CO and an adatom, a finer k-mesh than the energies' moved an energy of adsorption by up to 0.02 eV (0.8%), a wider cell (where the site was the same) by 0.006 eV (0.3%), and more held layers by 0.04 eV (1.9%), where the percentages are of those energies' mean size. The clean slab has no moment in rev-vdW-DF2, but r²SCAN+rVV10 has a magnetic state that is 41 meV an atom lower, which isn't used.", "method": "Plane-wave PAW DFT. rev-vdW-DF2 made the structures and vibrations, from starts that learned potentials proposed, and r²SCAN+rVV10, optB88-vdW and RPBE are single points on those structures. optB88-vdW is close kin to rev-vdW-DF2, so their agreement shows little, and RPBE has no dispersion, so it binds large fragments too weakly. A star marks what is adsorbed. Each fragment is alone in its cell on a clean face, where a film that grows is crowded and rough. Energies are electronic, with no zero-point energy unless they say so. The slab is Al56Co56, with its lowest 56 atoms held, in a cell of 1.60 nm² by 25 Å, with a dipole correction. Its k-mesh is 2×2 shifted for structures and 2×2 shifted for energies, which are extrapolated from a Gaussian smearing of 0.2 eV. Each energy had a search for lower electronic states. rev-vdW-DF2's also tested for a magnet, and the other methods have spin only where it found one. Free molecules and solids were relaxed in rev-vdW-DF2 too, in cells and meshes of their own, and each method has one cutoff for them and the slab. Atoms count as bonded within 1.22 times the sum of their covalent radii plus 0.1 Å, and hollows of different stacking aren't told apart. Wavenumbers are with the slab held still, so by the reduced mass the stretch of a bond to one of its atoms is too low, by up to about half where that atom is much the lighter.", "search": "The learned potential PET-MAD relaxed 112 starts, which were made by docking it at random sites. It then tried 96 changes to the lowest. Another learned potential relaxed 144 more starts. DFT relaxed 4 of the proposed structures.", "known_errors": ["Against 9 binding energies of H, O and small molecules on Ru, Rh and Ir, derived from measurements, the mean absolute error was 0.33 eV (29% of the mean size) in rev-vdW-DF2, 0.49 (43%) in r²SCAN+rVV10, 0.33 (29%) in optB88-vdW and 0.29 (25%) in RPBE. In rev-vdW-DF2, all of them were too strong. RPBE's error is mostly that of NH₃ and two alkanes, which it binds too weakly or not at all. In rev-vdW-DF2, 7 differences between them of over 0.2 eV (0.61 on average) were 25% off, and 100% had the right sign. So rev-vdW-DF2 missed our pass mark (0.2 eV and 25%, with differences under 50% off and 85% right in sign). Trends between faces are barely tested. No measured case had a halogen, a precursor or a large ligand, or was on Mo or a compound.", "In all 26 whole reactions that were checked against tabulated enthalpies (of metal halides, carbonyls and RuO₄), all four methods put the way from the gaseous precursor to the film too far uphill, by a mean 1.6 to 1.9 eV a molecule (47% to 57% of the mean size). Their spread doesn't show this error, and how it's shared among the steps is unknown.", "A random 75 early fragments were searched again, about three times as hard and from another seed. In rev-vdW-DF2 that found a state over 0.1 eV lower (3% of a mean formation energy) in 6 of them, by at most 0.8 eV. The larger ones among them had had about 50 to 65 starts on PET-MAD, where later ones have 112."], "first_starts_that_became_something_else_on_PET-MAD": {"Al(acac)* + C2H5*": 3, "AlHO(CH3CCC(CH3)O)(C2H5)*": 2, "Al(CH3C(O)CC(CH3)O)(C2H5)* + H*": 1, "AlH(CH3C(O)CC(CH3)O)(C2H5)*": 1}, "formation_energy_eV": {"reaction": "Al(solid) + 7 CH4(g) + 2 H2O(g) → Al(C2H5)(acac)* + 10 H2(g)", "rev-vdW-DF2": 2.75, "r²SCAN+rVV10": 3.27, "optB88-vdW": 2.47, "RPBE": 6.0, "range": "3.53 eV, 97% of their mean size (0.80 eV without RPBE)", "signs": "agree"}, "in_rev-vdW-DF2": {"bonded": "Al to 2 Al and 1 Co; C to 1 Al and 1 Co; O to 1 Al (×2); C to 1 Co (×2)", "bonds_to_the_slab_Å": {"Al1–Co(s)": [2.43], "Al1–Al(s)": [2.71, 2.84], "C13–Co(s)": [2.08], "C13–Al(s)": [2.49], "O14–Al(s)": [1.89], "C15–Co(s)": [2.1], "C17–Co(s)": [2.05], "O22–Al(s)": [1.95]}, "own_bonds_Å": {"Al1–C2": 1.97, "C2–C5": 1.53, "C9–C13": 1.52, "Al1–O14": 1.88, "C13–O14": 1.46, "C13–C15": 1.48, "C15–C17": 1.44, "C17–C18": 1.51, "Al1–O22": 1.87, "C17–O22": 1.43}, "bader_charge_e": -0.76, "bader_charges_e": {"Al1": 2.21, "C2": -0.65, "C5": 0.03, "C9": 0.04, "C13": 0.26, "O14": -1.41, "C15": -0.15, "C17": 0.31, "C18": 0.03, "O22": -1.4}, "work_function_eV": {"clean": 5.01, "with_it": 4.57}, "d_band_centre_of_the_bonded_atoms_when_clean_eV": -0.72, "largest_move_of_a_slab_atom_Å": 0.2, "poses_and_their_eV_above_it_on_the_structures_mesh": [["Al to 2 Al and 1 Co; C to 1 Al and 1 Co; O to 1 Al (×2); C to 1 Co (×2)", 0.0], ["Al to 2 Al and 1 Co; C to 1 Co (×2); O to 1 Al (×2); C to 1 Al and 1 Co", 0.01], ["Al to 2 Al and 1 Co; C to 1 Co (×2); O to 1 Al (×2); C to 1 Al and 1 Co", 0.03]], "structure_Å": "Al1 0.00 0.00 2.04; C2 -0.61 0.74 3.76; H3 -0.37 -0.02 4.53; H4 0.01 1.62 4.00; C5 -2.10 1.10 3.80; H6 -2.74 0.24 3.55; H7 -2.41 1.46 4.79; H8 -2.34 1.90 3.08; C9 -0.65 -3.85 2.94; H10 -0.24 -4.87 3.02; H11 -1.73 -3.93 2.80; H12 -0.46 -3.32 3.90; C13 0.00 -3.09 1.81; O14 -0.58 -1.76 1.71; C15 1.48 -3.01 1.87; H16 1.94 -3.89 2.34; C17 2.32 -1.84 1.91; C18 3.60 -1.90 2.72; H19 4.05 -2.90 2.70; H20 3.36 -1.64 3.77; H21 4.34 -1.17 2.36; O22 1.80 -0.51 1.98; Al(s) 2.10 0.02 0.13; Al(s) -0.28 -1.57 -0.15; Co(s) -0.20 0.88 -0.22; Co(s) -0.12 -4.04 -0.04; Co(s) 2.23 -2.51 -0.03"}, "doubts": ["Some of these results are doubtful; see the notes after them."], "notes_on_the_results": {"doubts": ["It had the program's warning on its electronic state: unconfirmed nonmagnetic state."]}, "run_times": ["a search for a fragment's poses with the learned potential PET-MAD (134 atoms): 1,547 s on 16 vCPUs (Intel Xeon).", "relaxations with a learned potential, and not DFT (134 atoms): 26 s on one shared H100.", "rev-vdW-DF2 relaxation of a slab, 5 runs (112 to 134 atoms): 90 to 847 s each on 16 vCPUs (AMD EPYC, Intel Xeon).", "rev-vdW-DF2 single point on a slab, with a search for lower electronic states, 3 runs (112 to 134 atoms): 39 to 2,151 s each on 16 vCPUs (AMD EPYC).", "r²SCAN+rVV10 single point on a slab, with a search for lower electronic states, 2 runs (112 to 134 atoms): 229 to 398 s each on 16 vCPUs (AMD EPYC, Intel Xeon).", "optB88-vdW single point on a slab, with a search for lower electronic states, 2 runs (112 to 134 atoms): 59 to 167 s each on 16 vCPUs (AMD EPYC, Intel Xeon).", "RPBE single point on a slab, with a search for lower electronic states, 2 runs (112 to 134 atoms): 37 to 55 s each on 16 vCPUs (AMD EPYC, Intel Xeon).", "rev-vdW-DF2 force constants of an adsorbate by finite differences in the DFT code, 4 runs (134 atoms): 705 to 1,461 s each on 16 vCPUs (AMD EPYC, Intel Xeon)."]}